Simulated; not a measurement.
{"material": "amorphous Ge₂₆Sb₁₇Se₅₇", "nominal_atomic_percent": {"Ge": 26.0, "Sb": 17.0, "Se": 57.0}, "how_its_cells_were_made": "A learned potential (a NEP) cooled 6 melts of about 100 atoms (starting temperature 1200 K) at 0.7 K/ps, under 0.3 GPa, and another, PET-MAD, annealed them. VASP, in r²SCAN+rVV10 without spin, then relaxed each glass's atoms and volume at 0 K. The melts were cooled under a load, which was chosen to bring six trial glasses near their measured densities. So fast a quench leaves more disorder than a real glass has, and the composition may really crystallise or unmix.", "cell": "Number 1 of 6. One cell's values scatter about the glass's.", "atoms_in_the_cell": {"Ge": 25, "Sb": 16, "Se": 55}, "structure": {"method": "A learned potential's quench, last relaxed in r²SCAN+rVV10 by our DFT code.", "cubic_cell_side_angstrom": 14.081, "positions_angstrom": {"Ge": [[6.02, 8.72, 2.15], [11.35, 12.91, 12.78], [4.89, 12.86, 9.27], [14.06, 3.66, 6.76], [11.89, 13.68, 6.72], [8.36, 2.76, 13.36], [6.83, 1.35, 2.27], [11.77, 10.77, 4.29], [3.53, 2.0, 10.13], [1.46, 12.75, 7.45], [11.17, 5.79, 6.18], [4.08, 7.97, 5.81], [5.21, 12.61, 2.5], [13.97, 2.48, 4.55], [8.36, 0.05, 7.22], [6.88, 2.62, 9.37], [7.86, 8.84, 10.27], [5.79, 4.79, 3.27], [0.52, 11.92, 13.14], [13.09, 3.61, 9.28], [7.92, 5.63, 11.09], [8.97, 11.44, 11.57], [6.79, 11.81, 5.34], [5.49, 6.0, 13.6], [11.11, 6.34, 9.14]], "Sb": [[0.5, 8.9, 6.03], [9.27, 8.3, 2.66], [11.67, 1.17, 4.55], [7.05, 5.95, 7.4], [12.77, 6.45, 12.64], [4.93, 13.89, 13.24], [1.88, 11.38, 5.17], [3.44, 6.22, 10.78], [3.59, 2.44, 5.2], [10.93, 13.58, 2.38], [13.64, 5.97, 2.26], [2.43, 9.1, 13.53], [12.26, 0.79, 0.21], [0.76, 3.35, 13.12], [3.31, 9.72, 8.99], [9.22, 2.82, 4.54]], "Se": [[7.31, 13.04, 1.52], [2.11, 7.81, 4.29], [3.98, 4.43, 12.71], [2.8, 0.81, 12.11], [1.48, 3.7, 10.57], [2.77, 11.48, 12.48], [7.09, 2.07, 7.11], [11.84, 11.3, 6.62], [10.52, 7.79, 7.35], [5.0, 13.42, 4.69], [10.0, 5.31, 4.19], [0.51, 13.83, 0.52], [8.7, 13.58, 5.0], [8.78, 3.21, 10.69], [5.28, 7.76, 12.07], [6.03, 2.18, 14.01], [1.08, 11.04, 9.08], [9.41, 13.79, 11.7], [0.08, 9.89, 0.25], [3.29, 0.24, 7.98], [3.63, 13.97, 1.4], [13.33, 3.36, 2.37], [4.32, 10.36, 2.26], [13.1, 12.24, 3.02], [13.15, 12.33, 11.31], [7.76, 9.01, 0.61], [2.59, 7.5, 7.83], [9.58, 10.76, 3.41], [10.38, 0.31, 8.42], [7.83, 5.31, 13.68], [10.21, 6.74, 11.3], [5.46, 4.5, 9.09], [13.47, 5.8, 5.68], [9.78, 10.36, 9.65], [6.15, 0.65, 10.49], [12.34, 3.87, 12.55], [1.65, 0.94, 4.3], [2.32, 3.89, 6.99], [6.72, 10.81, 11.49], [9.21, 2.32, 1.97], [10.58, 4.26, 7.98], [13.85, 0.33, 7.87], [6.42, 8.36, 8.06], [3.99, 10.65, 6.54], [4.66, 6.73, 1.67], [12.63, 8.63, 4.15], [1.6, 8.09, 11.25], [10.27, 10.93, 13.56], [7.09, 8.15, 4.15], [3.53, 3.86, 3.03], [13.42, 6.09, 9.41], [11.5, 6.58, 0.87], [6.97, 12.29, 7.87], [5.17, 5.34, 5.64], [1.07, 5.85, 0.04]]}}, "density": {"method": "The volume that VASP's r²SCAN+rVV10 gave after the learned potential's quench.", "known_error": "It was about 4% under the measured density in 32 chalcogenide glasses and films.", "g_per_cm3": 4.82}, "thermal_conductivity": {"method": "Calculated by the harmonic theory of Allen and Feldman, in r²SCAN+rVV10 without spin, by our plane-wave PAW DFT code. That relaxed the cell's atoms again at its volume, to 0.003 eV/Å, and found its force constants by perturbation theory, at 300 eV and Γ. They were interpolated to 4×4×4 wavevectors, with the long-ranged forces of the Born charges. A mode's diffusivity sums its couplings to the others by the heat flux, and we gave that sum's delta function a Gaussian's standard deviation of 0.39 meV, which is four spacings of the lower half of the modes. The modes have Bose–Einstein statistics, and the structure is frozen at every temperature. Anharmonicity, the long free paths of sound waves, any electrons' heat and a film's interfaces are left out.", "known_error": "It usually reads low, and it failed its check on changes. For about 35 chalcogenide glasses and films at room temperature, it gave a median of about 0.75 of the measured value, and 0.6 to 1.15 for eight in ten. Most bulk selenides read about 0.7, as did Ge₂Sb₂Te₅, the best-measured film, while one laboratory's films and two Te-rich glasses mostly read high. It followed the changes among bulk Ge–Ga–Se glasses, but among like tellurides it did worse than assuming none. Other temperatures are unchecked, and many such glasses soften or crystallise below 600 K.", "at_300_k_w_per_m_k": 0.161, "along_x_y_and_z_at_300_k_w_per_m_k": [0.169, 0.157, 0.158], "by_temperature_w_per_m_k": {"100 K": 0.145, "150 K": 0.154, "200 K": 0.158, "250 K": 0.16, "300 K": 0.161, "400 K": 0.163, "500 K": 0.163, "600 K": 0.163}}, "dielectric_response": {"method": "Perturbation theory in r²SCAN+rVV10 by our DFT code, on one shifted k-point, with the ions' part from the harmonic modes at Γ. One soft mode can dominate that part in a cell.", "known_error": "These weren't checked against measurements, and defect levels in a quenched cell's gap can inflate them. In 99 chalcogenide cells the electronic constant was a median 6% above that of a method in VASP, and the static one 9%. In this cell, the program warned that the k-points may be too few for this response.", "electronic_dielectric_constant": 9.73, "static_dielectric_constant": 20.8, "mean_born_charges_e": {"Ge": 2.38, "Sb": 2.5, "Se": -1.81}}, "run_times": ["r²SCAN+rVV10 relaxation, perturbation theory with a field and Allen–Feldman sums in our DFT code (96 atoms): 928 s on 16 vCPUs (AMD EPYC)."]}